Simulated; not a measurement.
{"formula": "Dy3Co2Ge4", "space_group": "C2/m", "property": "electric field gradients and quadrupole couplings", "method": {"name": "r²SCAN", "program": "our DFT code", "known_error": "In our tests on 74 crystals, none a known magnet or with a U, 83 quadrupole couplings lay typically 10% from the measured ones, but small ones can be far off, and in four salts with nearly degenerate d orbitals Fe's Mössbauer splittings were mostly 1.6 to 3 times too large."}, "notes": ["The gradients are for atoms at rest. Vzz is the tensor's principal value of largest size. A coupling is the size of eQVzz/h, for the isotope's tabulated quadrupole moment Q (Stone, IAEA, INDC(NDS)-0833, 2021). A site's number counts its element's sites in the structure's order.", "The gradients are those of the magnetic state, whose order, uneven filling of the orbitals or slight distortion can give a site a gradient or an asymmetry that the structure's symmetry forbids. Where it makes a site's atoms differ, the largest is given. An NQR line leaves out the hyperfine field of that order, which would split it.", "In our tests on five metals of lanthanides with 4f in the core, each relaxed in both codes, our DFT code's and VASP's gradients at atoms other than the lanthanide and Pt differed by up to a quarter, and small ones and their asymmetries by more.", "Any hyperfine field from the 4f moments of Dy is left out.", "The remaining notes are on the crystal's structure and ground state.", "Dy is calculated as trivalent, with its 4f electrons held in the core, so their moment and levels are left out. Its PAW file is pslibrary's, regenerated with an added f projector that was set by agreement with VASP.", "r²SCAN puts the magnetic metals Cr, Fe and Co too low in energy beside many of their compounds, so one that has been made can seem unstable, most of all where that element is among its competing phases.", "r²SCAN can give a metal moments that are too large, or that the real one lacks, and can choose the wrong order."], "caution": "Some of these results are doubtful; see the notes after them.", "values": {"sites": {"Dy1": {"Vzz_1e21_V_per_m2": null}, "Dy2": {"Vzz_1e21_V_per_m2": null}, "Co": {"Vzz_1e21_V_per_m2": 4.76, "asymmetry": 0.89, "Vzz_axis": "at 85° to its shortest bond (to Ge)", "isotope": "59Co", "quadrupole_coupling_size_MHz": 48.4, "highest_NQR_line_MHz": 9.49}, "Ge1": {"Vzz_1e21_V_per_m2": 9.98, "asymmetry": 0.86, "isotope": "73Ge", "quadrupole_coupling_size_MHz": 47.3, "highest_NQR_line_MHz": 7.39}, "Ge2": {"Vzz_1e21_V_per_m2": -12.6, "asymmetry": 0.18, "isotope": "73Ge", "quadrupole_coupling_size_MHz": 59.8, "highest_NQR_line_MHz": 9.94}}}, "structure": {"cell": {"a": 10.585, "b": 4.15, "c": 8.023, "beta": 107.91}, "sites": [["Dy", "2a", 0, 0, 0], ["Dy", "4i", 0.3746, 0, 0.3088], ["Co", "4i", 0.3109, 0, 0.6335], ["Ge", "4i", 0.0968, 0, 0.4], ["Ge", "4i", 0.2902, 0, 0.9211]], "relaxed_in": "r²SCAN", "starting_structure": "a calculated one from the Materials Project"}, "ground_state": {"method": "r²SCAN", "program": "our DFT code", "energy_above_hull_meV_per_atom": 12, "magnetic_order_without_4f_moments": "antiferromagnetic"}, "notes_on_the_results": {"notes": ["In 10²¹ V/m², Vzz comes out as +1.41 (asymmetry 0.17) at Dy1 and −4.24 (asymmetry 0.36) at Dy2. That isn't given as a value, since the 4f electrons are frozen as a round shell, which leaves out their own gradient.", "By Löwdin's projections, Co's d orbitals hold 7.88 electrons, and dxy + dx²−y² − (dxz + dyz)/2 − dz² is +0.11, with z along the axis of Vzz. These counts move charge from anions to cations, so they compare only between sites with like neighbours, and to about 0.03 electron. A positive imbalance makes Vzz more positive, but uneven p orbitals, which aren't counted, often outweigh it.", "At Ge1 and Ge2, a coarser mesh of k-points may change the gradient by up to a quarter, or by 0.04 × 10²¹ V/m² where it is small.", "Where the asymmetry is near 1, Vzz's sign and axis say little."]}, "run_times": {"this_property": ["Our DFT code, r²SCAN single point with electric field gradients, 2 runs (18 atoms, spin-polarised): 90 s (315 k-points) and 3.7 min (616 k-points) on 16 vCPUs (AMD EPYC).", "Our DFT code, r²SCAN single point (18 atoms, 288 k-points, spin-polarised): 5.9 min on 16 vCPUs (AMD EPYC).", "Together these used 3.0 vCPU-hours."]}}